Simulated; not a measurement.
{"formula": "AlSb3Se6", "space_group": "P2_1/m", "property": "relaxed structure and formation energy", "method": {"name": "r²SCAN+rVV10", "program": "dft", "known_error": "On crystals of molecules or chains in our tests, it missed measured formation enthalpies by 0.07 eV per atom and volumes by 3% on average. Its competing phases and elements may have used any of our builds. Put on one zero, their energies agreed within 0.13 meV per atom in nine of ten, but about one magnetic run in fifty ended in another state."}, "notes": ["A learned potential took the relaxation's first steps, and DFT finished it. No distortion of lower symmetry was looked for, except any that an order of spins or orbitals brings, so the crystal may be unstable against one.", "The values with spin–orbit coupling rest on a further run, with no atom moved. All the others leave it out.", "The hull is built from a list of measured and predicted phases of these elements, in the same method. Most of those were relaxed by a learned potential and then loosely by DFT, which in a few left the potential's cell as it was.", "A label such as Sb1 counts that element's sites, in the structure's order.", "The formation energy is relative to fcc Al, rhombohedral Sb and trigonal Se.", "Our list of phases has no other structure of this formula, so none was compared.", "Without spin–orbit coupling, a narrow gap in r²SCAN+rVV10 of a compound of Sb, Te, Hg or Tl can be too wide as well as too narrow."], "structure": {"cell": {"a": 12.036, "b": 3.821, "c": 12.79, "beta": 109.14}, "sites": [["Al", "2e", 0.2084, 0.25, 0.4335], ["Sb", "2e", 0.351, 0.25, 0.928], ["Sb", "2e", 0.5744, 0.25, 0.6607], ["Sb", "2e", 0.9431, 0.25, 0.1969], ["Se", "2e", 0.1139, 0.25, 0.9571], ["Se", "2e", 0.2602, 0.25, 0.2615], ["Se", "2e", 0.5645, 0.25, 0.8957], ["Se", "2e", 0.6317, 0.25, 0.471], ["Se", "2e", 0.7456, 0.25, 0.2433], ["Se", "2e", 0.9245, 0.25, 0.5844]], "relaxed_in": "r²SCAN+rVV10", "before_relaxation": {"source": "a calculated one from the Alexandria database", "space_group": "P2_1/m", "cell": {"a": 12.443, "b": 3.872, "c": 13.159, "beta": 109.79}, "sites": [["Al", "2e", 0.2128, 0.25, 0.426], ["Sb", "2e", 0.3534, 0.25, 0.9338], ["Sb", "2e", 0.5709, 0.25, 0.6577], ["Sb", "2e", 0.9372, 0.25, 0.2001], ["Se", "2e", 0.1118, 0.25, 0.9505], ["Se", "2e", 0.2667, 0.25, 0.2608], ["Se", "2e", 0.555, 0.25, 0.8932], ["Se", "2e", 0.6284, 0.25, 0.4745], ["Se", "2e", 0.7385, 0.25, 0.2343], ["Se", "2e", 0.9147, 0.25, 0.5874]]}}, "values": {"formation_energy_eV_per_atom": -0.371, "energy_above_hull_meV_per_atom": 95, "cohesive_energy_eV_per_atom": 3.2, "band_gap_eV": 0.76, "gap_is_direct": false, "least_direct_gap_eV": 0.96, "density_g_per_cm3": 5.18, "volume_Å3_per_atom": 27.78, "magnetic_order": "none", "formation_energy_with_spin_orbit_eV_per_atom": -0.364, "band_gap_with_spin_orbit_eV": 0.73, "least_direct_gap_with_spin_orbit_eV": 0.93, "dimensions_of_bonding": 1, "is_polar": false, "nearest_neighbours_Å": {"Al–Se": 2.45, "Sb–Se": 2.63}, "neighbours": {"Al": "5 Se (2 at 2.45, 1 at 2.48 and 2 at 2.70 Å) [AlSe₅ square pyramid]", "Sb1": "6 Se at 2.73 to 3.00 Å [SbSe₆ octahedron, angles 83 to 96°]", "Sb2": "6 Se at 2.70 to 3.15 Å", "Sb3": "5 Se (1 at 2.63, 2 at 2.67 and 2 at 3.33 Å) [SbSe₃ trigonal pyramid; 1 more Se at 3.63 Å]", "Se1": "3 Sb (2 at 2.67 and 1 at 3.00 Å, the nearest two 91° apart)", "Se2": "1 Al at 2.48 Å and 2 Sb at 2.70 Å", "Se3": "4 Sb (1 at 2.73, 2 at 2.87 and 1 at 3.05 Å)", "Se4": "2 Al at 2.70 Å and 3 Sb (1 at 2.73 and 2 at 3.15 Å)", "Se5": "3 Sb (1 at 2.63 and 2 at 2.85 Å)", "Se6": "2 Al at 2.45 Å (102° apart) and 2 Sb at 3.33 Å"}, "shortest_distances_of_other_pairs_Å": {"Al–Sb": 3.61, "Al–Al": 3.82, "Sb–Sb": 3.82}, "lowest_mixture_of_other_formulas": [{"formula": "Sb2Se3", "space_group": "Pnma", "share_of_atoms": 0.75, "formation_energy_eV_per_atom": -0.289, "structure_is_from": "the Materials Project"}, {"formula": "Al2Se3", "space_group": "Pnma", "share_of_atoms": 0.25, "formation_energy_eV_per_atom": -0.996, "structure_is_by_analogy": true}], "energy_above_that_mixture_meV_per_atom": 95}, "notes_on_the_results": {"notes": ["Through its 5 Se, Al shares edges with 2 Al and 4 Sb, and corners with 4 Sb. Through its 6 Se, Sb1 shares edges with 6 Sb, and corners with 3 Sb (Sb–Se–Sb 119 to 131°). Through its 6 Se, Sb2 shares edges with 3 Al and 4 Sb, and corners with 2 Al and 3 Sb (Sb–Se–Sb 119 to 131°). Through its 5 Se, Sb3 shares edges with 1 Al and 4 Sb, and corners with 2 Al.", "The strongest bonds, judged by their lengths, form chains, and the shortest contact between those is Sb–Se at 3.15 Å.", "The Al₂Se₃ in the mixture lies 5 meV per atom below a measured form, which is in space group Cc (COD 2310488).", "No moments survive from a start with parallel spins.", "The band gap is indirect, from a point near k = (0.41, 0.16, −0.5) to a point near k = (0.1, 0, 0.28). The least direct gap lies at a point near k = (0.41, 0.19, −0.5). Here k is in the reciprocal axes of the conventional cell."]}, "run_times": {"relaxation_and_ground_state": ["The learned potential PET-MAD, first guess at the structure, which DFT may not use (20 atoms): 12 s on 4 vCPUs (AMD EPYC).", "r²SCAN+rVV10 single point (20 atoms, 18 k-points, spin-polarised): 9 s on 16 vCPUs (Intel Xeon).", "r²SCAN+rVV10 single point (20 atoms, 24 k-points): 12 s on 4 vCPUs (AMD EPYC).", "r²SCAN+rVV10 relaxation, 2 runs (20 atoms): 25 s (72 k-points, 7 steps) and 41 s (18 k-points, 12 steps) on 16 vCPUs (Intel Xeon).", "r²SCAN+rVV10 single point with band energies, 3 runs (20 atoms, 48 k-points): from 33 s (bands at 101 k-points) to 40 s (bands at 56 k-points) on 16 vCPUs (Intel Xeon), summing to 1.8 min.", "r²SCAN+rVV10+SOC single point with band energies (20 atoms, 24 k-points, bands at 16 k-points): 43 s on 16 vCPUs (Intel Xeon).", "Together these used 62 vCPU-minutes."]}}